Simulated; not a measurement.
{"formula": "Ti8Sn2Sb", "space_group": "C2/m", "property": "magnetic ground state among collinear orders", "method": {"name": "r²SCAN", "program": "dft", "known_error": "On metals with no moment on V to Ni or in an f shell in our tests, it told rightly whether a magnet has a net moment or is an antiferromagnet in 4 of 7, gave moments to 7 of 18 that have no magnetic order, and made weak magnets' moments several times too large. Its competing phases and elements may have used any of our builds. Put on one zero, their energies agreed within 0.13 meV per atom in nine of ten, but about one magnetic run in fifty ended in another state."}, "notes": ["The moments are spins alone, and a site's is that within a sphere whose radius is about 0.4 of its atom's shortest bond.", "A label such as Ti1 counts that element's sites, in the structure's order.", "The values with spin–orbit coupling rest on a further run, with no atom moved and the spins started along c. All the others leave it out.", "r²SCAN can give a metal moments that are too large, or that the real one lacks, and can choose the wrong order."], "caution": "Some of these results are doubtful; see the notes after them.", "structure": {"cell": {"a": 16.027, "b": 4.758, "c": 5.295, "beta": 94.31}, "sites": [["Ti", "4i", 0.0888, 0, 0.5352], ["Ti", "4i", 0.1731, 0, 0.1029], ["Ti", "4i", 0.2664, 0, 0.6664], ["Ti", "4i", 0.4542, 0, 0.7289], ["Sn", "4i", 0.3507, 0, 0.2088], ["Sb", "2a", 0, 0, 0]], "relaxed_in": "r²SCAN", "starting_structure": "a calculated one from the Alexandria database"}, "values": {"magnetic_order": "antiferromagnetic", "kind_of_order_is_decided_in_this_method": true, "net_moment_μB_per_formula_unit": 0.0, "site_moments_μB": {"Ti1": [0.63, -0.63], "Ti2": [1.04, -1.04], "Ti3": [0.82, -0.82], "Ti4": [0.64, -0.64]}, "with_spin_orbit": {"sizes_of_spin_moments_μB": {"Ti": {"from": 0.62, "to": 1.04}}}, "without_it_on_the_same_k_points": {"sizes_of_spin_moments_μB": {"Ti": {"from": 0.62, "to": 1.04}}}, "list_of_orders": [{"order": "the ground state's order (spins opposed in all of the Ti1–Ti2 pairs at 2.75 Å, all of the Ti1–Ti1 pairs at 2.79 Å, 1/3 of the Ti2–Ti3 pairs at 2.82 Å and none of the Ti1–Ti3 pairs at 2.92 Å)", "energy_meV_per_magnetic_atom": -21}, {"order": "spins opposed in all of the Ti1–Ti2 pairs at 2.75 Å, none of the Ti1–Ti1 pairs at 2.79 Å, 1/3 of the Ti2–Ti3 pairs at 2.82 Å and none of the Ti1–Ti3 pairs at 2.92 Å (0.2 to 1.0 μB on Ti)", "energy_meV_per_magnetic_atom": -9.4}, {"order": "spins opposed in all of the Ti1–Ti2 pairs at 2.75 Å, none of the Ti1–Ti1 pairs at 2.79 Å, 1/3 of the Ti2–Ti3 pairs at 2.82 Å and none of the Ti1–Ti3 pairs at 2.92 Å (0.3 to 1.0 μB on Ti)", "energy_meV_per_magnetic_atom": -9.4}, {"order": "parallel spins (0.4 to 1.0 μB on only 3/4 of the Ti)", "energy_meV_per_magnetic_atom": 0}]}, "ground_state": {"method": "r²SCAN", "program": "dft", "energy_above_hull_meV_per_atom": 47}, "notes_on_the_results": {"notes": ["By their coarse meshes of k-points, the list's energies can be several meV off.", "Spins are opposed in all of the Ti1–Ti2 pairs at 2.74 Å and in none of the Ti2–Ti3 pairs at 2.81 Å.", "This is the lowest state found from 45 collinear starts. The list's distances and energies, per Ti, are from rougher runs with fewer k-points, on the structure relaxed from parallel spins. With the two compared states relaxed and with the full k-points, this state lies 25 meV per Ti below parallel spins. The list leaves out further states, from +1.4 up."]}}